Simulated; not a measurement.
{"material": "amorphous SiO₂/largely crystalline HfO₂ with an oxide layer of 75% Mo and 25% La", "family": "dipole layers between amorphous silica and largely crystalline hafnia", "design": {"dopant": "Mo", "codopant": "La", "share": 25}, "added_cations_1e14_per_cm2": {"La": 1.81, "Mo": 5.44}, "method": "Learned potentials made this structure. NEP89 quenched the two films, and PET-MAD relaxed them, and then, with every mass set to 25 u, melted the middle of the stack at 5000 K, held it at 3200 K for 4.5 ps, cooled it to 1400 K in 9 ps and then to 100 K, and relaxed it. r²SCAN at 500 eV (PAW, Γ point, dipole correction) then relaxed it for up to 12 steps, towards 0.12 eV/Å. Atoms tagged 0 stayed where the potentials put them, and those tagged 2 moved as one body. The undoped stacks' and crystalline oxides' values were calculated beforehand in the DFT code, with the same PAW files. A threshold shift is the vacuum step of a blank, which is the same stack with a layer of HfO₂, less this stack's.", "check_against_measurements": "This method missed its check: for six elements, differences between mean shifts were 0.32 V off, where 0.25 was allowed and predicting no change gives 0.44. That supports a large change's direction, and not its size. The other quantities are unchecked. No measured shift was compared for Mo.", "limits": "There is no silicon channel, gate metal or fixed charge, and the layer was put at the interface by hand. The potentials have no explicit long-range electrostatics. PET-MAD's energies favour large dipoles more than r²SCAN's do, so it probably exaggerates differences between layers. The slab's free faces can set its gap. The melt's height is fixed by an assumed volume for each oxide, which the added thickness mostly repeats.", "note": "This is one small glass. Its step scatters from glass to glass by 0.6 to 1.2 V, depending on the layer, so only the mean of many is a prediction. A state's shares are as the DFT code divides it among the atoms, and another division would give other shares.", "zero_of_the_shifts": "The blank only adds HfO₂ to HfO₂, which should shift nothing, yet its vacuum step lies 0.26 ± 0.05 V from that of the stack with no layer, for an unknown cause. So the zero of these shifts is unsure by about that much, and those from the blank were mostly more negative than the measured ones.", "threshold_shift_of_all_cells_V": {"mean": -0.326, "standard_error": 0.084, "cells": 125, "mean_from_the_stack_with_no_layer": -0.053}, "r2SCAN": {"vacuum_step_hafnia_less_silica_eV": -0.993, "slab_gap_eV": 2.076, "highest_filled_state_shares": {"O": 0.94, "Si": 0.0, "Hf": 0.06, "Mo": 0.0, "La": 0.0}, "lowest_empty_state_shares": {"O": 0.37, "Si": 0.01, "Hf": 0.0, "Mo": 0.61, "La": 0.0}, "threshold_shift_V": -0.422, "largest_force_left_eV_per_angstrom": 0.345, "dopants": {"La": {"effective_coordination_number": 6.3, "oxygen_bond_angstrom": 2.441, "share_of_its_oxygens_on_Si": 0.08, "share_of_its_oxygens_on_Hf": 0.58}, "Mo": {"effective_coordination_number": 4.11, "oxygen_bond_angstrom": 1.794, "share_of_its_oxygens_on_Si": 0.31, "share_of_its_oxygens_on_Hf": 0.35}}, "Si_O_Si_bridges": 43, "oxygens_on_one_Si": 10, "O_O_bonds": 0}, "structure_from_the_learned_potentials": {"cell_angstrom": [10.5, 10.5, 30.0], "elements": "O O O O O Si Si O Si Si Si O Si Si O O O Si O Si Si O O Si Si Si O O O O O Si O O O O O O O O Si O O O Si O O O O O O O O Si O O O Si Si O Si Si Si O Si O Si O O O O O Hf O O O Hf O Hf O O O O O O O Hf O O O Hf Hf O O O O Hf O O O O O O Hf Hf O Hf O Hf O O Hf O O Hf Hf O O Hf O Hf O Hf O Hf O Hf O O Hf O Hf O O Hf O O O O O O O Hf Hf O O O Mo O La O O Mo Mo O Mo O O Mo La O Mo O O O O O O O O O O O", "tags": "10101100000011110010110100110001001100111010000101011100101101001011011021122222121211221221222121211111111222211122211221121112221212122121121111111111111111111111111111111", "positions_angstrom": [[0.446, 8.108, 11.36], [6.463, 9.793, 5.083], [8.743, 6.492, 11.733], [7.145, 3.904, 5.463], [1.056, 8.669, 13.854], [9.386, 0.736, 8.866], [5.062, 9.721, 5.921], [4.737, 3.018, 6.007], [2.286, 0.317, 6.0], [1.471, 7.931, 7.269], [6.609, 5.971, 8.356], [3.157, 4.156, 7.737], [3.475, 6.166, 11.172], [1.128, 7.503, 12.705], [1.207, 8.046, 8.858], [4.347, 5.125, 12.054], [5.326, 6.929, 7.981], [5.747, 4.28, 6.198], [4.501, 7.158, 10.421], [3.699, 2.698, 7.196], [0.781, 9.03, 10.056], [5.286, 3.244, 10.642], [3.79, 0.089, 5.364], [5.512, 3.989, 12.072], [8.681, 3.822, 6.031], [6.807, 9.943, 8.35], [10.008, 9.95, 9.635], [3.991, 1.13, 10.931], [4.597, 8.189, 5.811], [6.177, 4.528, 7.749], [0.676, 4.201, 8.375], [4.115, 2.366, 9.958], [8.748, 3.639, 7.651], [8.982, 10.395, 5.143], [2.566, 6.958, 12.256], [6.9, 5.949, 9.92], [1.889, 9.407, 6.712], [8.011, 6.479, 7.635], [9.841, 2.13, 9.549], [7.741, 0.657, 8.903], [2.18, 4.295, 9.032], [4.516, 2.015, 8.415], [10.475, 1.021, 12.821], [9.978, 0.842, 7.36], [9.97, 1.032, 5.744], [5.452, 10.163, 7.46], [8.366, 7.775, 5.32], [2.613, 3.025, 9.953], [2.732, 6.909, 7.017], [2.053, 9.976, 10.353], [0.962, 0.732, 5.136], [0.38, 9.77, 17.594], [9.193, 4.867, 15.767], [3.158, 10.386, 11.464], [9.45, 2.54, 5.384], [2.49, 1.681, 6.874], [7.066, 4.495, 12.015], [7.912, 9.303, 5.662], [5.406, 8.417, 10.869], [6.294, 9.091, 9.673], [9.066, 6.73, 6.375], [7.973, 5.296, 10.945], [4.341, 6.862, 6.672], [4.889, 5.607, 5.767], [3.027, 1.024, 16.218], [9.337, 5.275, 5.693], [9.734, 3.624, 8.93], [4.35, 9.332, 11.638], [0.046, 7.358, 6.705], [2.503, 5.56, 9.999], [9.113, 4.508, 10.135], [7.828, 9.237, 7.295], [9.594, 9.456, 23.377], [4.131, 6.168, 21.098], [9.97, 0.041, 15.293], [0.207, 0.706, 23.098], [6.926, 7.706, 24.468], [5.774, 2.456, 24.908], [4.335, 2.454, 23.388], [2.966, 9.448, 24.85], [6.619, 0.579, 19.595], [0.522, 5.956, 24.914], [1.555, 5.904, 21.12], [5.775, 5.959, 24.908], [6.064, 5.387, 14.964], [9.39, 2.492, 21.221], [6.927, 4.207, 24.474], [2.965, 5.951, 24.862], [3.978, 9.444, 21.316], [0.208, 4.204, 23.101], [9.592, 2.456, 23.38], [2.816, 7.827, 20.76], [2.929, 0.704, 22.903], [5.455, 4.204, 23.092], [2.966, 2.446, 24.866], [7.003, 3.054, 15.795], [9.593, 5.956, 23.376], [4.249, 4.163, 19.377], [0.523, 2.453, 24.917], [9.247, 4.694, 18.874], [6.519, 5.575, 17.701], [6.373, 7.963, 12.116], [9.339, 7.549, 19.336], [5.464, 2.355, 19.661], [0.233, 5.918, 19.613], [9.015, 9.434, 21.164], [10.426, 9.277, 19.509], [5.456, 7.702, 23.082], [4.338, 5.952, 23.387], [2.932, 7.692, 22.902], [8.214, 2.46, 24.846], [7.96, 7.426, 20.778], [4.069, 0.903, 19.23], [5.912, 7.944, 16.458], [1.675, 7.701, 24.487], [1.673, 4.201, 24.493], [8.182, 4.206, 22.889], [1.33, 7.62, 19.15], [5.274, 6.249, 19.315], [8.182, 0.71, 22.888], [6.923, 0.707, 24.471], [9.354, 5.835, 21.246], [2.839, 0.795, 20.798], [8.214, 9.457, 24.838], [3.135, 4.014, 17.507], [1.731, 2.447, 20.632], [8.178, 0.915, 20.773], [2.93, 4.194, 22.909], [0.524, 9.454, 24.915], [4.339, 9.452, 23.38], [5.015, 3.013, 17.313], [1.675, 0.702, 24.489], [3.932, 7.912, 19.046], [0.21, 7.707, 23.093], [8.134, 4.049, 20.687], [5.775, 9.456, 24.901], [8.214, 5.96, 24.84], [1.506, 9.694, 20.639], [8.185, 7.704, 22.886], [3.713, 7.105, 15.158], [6.834, 5.663, 20.602], [5.453, 0.706, 23.086], [2.689, 4.161, 20.774], [7.902, 4.19, 17.372], [4.172, 2.464, 21.308], [6.459, 7.962, 19.616], [3.996, 5.986, 17.497], [9.388, 0.468, 17.055], [1.723, 4.67, 18.872], [5.499, 9.66, 18.228], [7.794, 10.32, 17.02], [1.475, 4.968, 16.039], [0.809, 0.082, 13.923], [5.125, 6.452, 15.989], [3.36, 10.06, 16.802], [5.264, 3.094, 15.374], [9.374, 0.498, 19.107], [9.299, 2.206, 17.018], [0.116, 5.796, 15.337], [2.324, 8.037, 17.027], [2.5, 2.159, 17.22], [8.053, 7.808, 12.863], [3.856, 4.227, 15.507], [0.379, 6.254, 13.52], [5.378, 3.126, 13.446], [7.24, 3.194, 18.942], [6.817, 2.526, 21.218], [0.098, 7.246, 16.272], [8.142, 7.292, 14.475], [4.412, 1.44, 15.365], [8.903, 9.268, 12.774], [2.422, 0.093, 12.861], [1.818, 1.037, 15.113]]}, "structure_after_r2SCAN": {"cell_angstrom": [10.5, 10.5, 30.0], "elements": "O O O O O Si Si O Si Si Si O Si Si O O O Si O Si Si O O Si Si Si O O O O O Si O O O O O O O O Si O O O Si O O O O O O O O Si O O O Si Si O Si Si Si O Si O Si O O O O O Hf O O O Hf O Hf O O O O O O O Hf O O O Hf Hf O O O O Hf O O O O O O Hf Hf O Hf O Hf O O Hf O O Hf Hf O O Hf O Hf O Hf O Hf O Hf O O Hf O Hf O O Hf O O O O O O O Hf Hf O O O Mo O La O O Mo Mo O Mo O O Mo La O Mo O O O O O O O O O O O", "tags": "10101100000011110010110100110001001100111010000101011100101101001011011021122222121211221221222121211111111222211122211221121112221212122121121111111111111111111111111111111", "positions_angstrom": [[0.448, 8.27, 11.361], [6.463, 9.793, 5.083], [8.743, 6.522, 11.748], [7.145, 3.904, 5.463], [0.984, 8.767, 13.873], [9.38, 0.772, 8.862], [5.062, 9.721, 5.921], [4.737, 3.018, 6.007], [2.286, 0.317, 6.0], [1.471, 7.931, 7.269], [6.609, 5.971, 8.356], [3.157, 4.156, 7.737], [3.455, 6.273, 11.098], [1.155, 7.65, 12.676], [1.218, 8.074, 8.859], [4.374, 5.26, 11.954], [5.326, 6.929, 7.981], [5.747, 4.28, 6.198], [4.429, 7.291, 10.32], [3.699, 2.698, 7.196], [0.837, 9.116, 10.026], [5.263, 3.372, 10.512], [3.79, 0.089, 5.364], [5.5, 4.092, 11.947], [8.681, 3.822, 6.031], [6.807, 9.943, 8.35], [10.063, 10.016, 9.608], [3.986, 1.258, 11.002], [4.597, 8.189, 5.811], [6.177, 4.528, 7.749], [0.676, 4.201, 8.375], [4.099, 2.418, 9.943], [8.748, 3.639, 7.651], [8.982, 10.395, 5.143], [2.573, 7.106, 12.17], [6.899, 5.991, 9.918], [1.889, 9.407, 6.712], [8.011, 6.479, 7.635], [9.82, 2.165, 9.553], [7.739, 0.67, 8.885], [2.173, 4.316, 9.021], [4.516, 2.015, 8.415], [10.572, 0.898, 12.323], [9.978, 0.842, 7.36], [9.97, 1.032, 5.744], [5.452, 10.163, 7.46], [8.366, 7.775, 5.32], [2.585, 3.044, 9.938], [2.732, 6.909, 7.017], [2.16, 10.007, 10.3], [0.962, 0.732, 5.136], [0.13, 10.042, 17.134], [9.128, 4.878, 15.311], [3.225, 10.436, 11.453], [9.45, 2.54, 5.384], [2.49, 1.681, 6.874], [7.079, 4.492, 11.955], [7.912, 9.303, 5.662], [5.427, 8.442, 10.846], [6.353, 9.074, 9.665], [9.066, 6.73, 6.375], [7.988, 5.341, 10.932], [4.341, 6.862, 6.672], [4.889, 5.607, 5.767], [2.802, 1.3, 15.904], [9.337, 5.275, 5.693], [9.73, 3.651, 8.928], [4.48, 9.462, 11.601], [0.046, 7.358, 6.705], [2.486, 5.599, 9.965], [9.131, 4.57, 10.113], [7.828, 9.237, 7.295], [9.445, 9.822, 22.954], [3.987, 6.525, 20.667], [9.78, 0.351, 14.859], [0.058, 1.072, 22.674], [6.776, 8.071, 24.045], [5.625, 2.822, 24.484], [4.185, 2.82, 22.965], [2.817, 9.813, 24.427], [6.471, 0.911, 19.212], [0.373, 6.322, 24.49], [1.394, 6.245, 20.687], [5.625, 6.325, 24.484], [6.143, 6.097, 14.338], [9.256, 2.846, 20.79], [6.777, 4.572, 24.05], [2.816, 6.316, 24.438], [3.838, 9.803, 20.89], [0.058, 4.57, 22.678], [9.442, 2.822, 22.957], [2.676, 8.203, 20.346], [2.78, 1.07, 22.479], [5.305, 4.57, 22.668], [2.816, 2.812, 24.443], [6.91, 3.292, 15.441], [9.444, 6.322, 22.953], [4.137, 4.504, 18.981], [0.373, 2.819, 24.494], [9.108, 5.048, 18.444], [6.353, 5.842, 17.149], [6.304, 7.866, 12.101], [9.181, 7.907, 18.907], [5.327, 2.674, 19.272], [0.101, 6.289, 19.149], [8.876, 9.786, 20.739], [10.278, 9.622, 19.083], [5.306, 8.068, 22.659], [4.188, 6.318, 22.964], [2.783, 8.058, 22.478], [8.064, 2.826, 24.422], [7.816, 7.78, 20.346], [3.91, 1.243, 18.848], [5.712, 8.333, 16.101], [1.525, 8.067, 24.064], [1.523, 4.567, 24.07], [8.033, 4.572, 22.465], [1.192, 8.009, 18.791], [5.115, 6.589, 18.885], [8.033, 1.076, 22.465], [6.774, 1.072, 24.048], [9.213, 6.198, 20.806], [2.667, 1.171, 20.392], [8.064, 9.822, 24.415], [3.056, 4.336, 17.149], [1.583, 2.83, 20.2], [8.04, 1.276, 20.36], [2.78, 4.56, 22.486], [0.374, 9.82, 24.491], [4.19, 9.818, 22.956], [4.911, 3.112, 17.058], [1.525, 1.068, 24.066], [3.782, 8.25, 18.632], [0.061, 8.072, 22.67], [8.007, 4.407, 20.269], [5.625, 9.822, 24.478], [8.065, 6.326, 24.417], [1.352, 10.092, 20.211], [8.035, 8.07, 22.462], [3.605, 7.316, 14.805], [6.704, 6.0, 20.121], [5.303, 1.072, 22.663], [2.55, 4.529, 20.364], [7.798, 4.48, 16.976], [4.021, 2.828, 20.896], [6.311, 8.289, 19.173], [3.862, 6.292, 17.109], [9.194, 0.787, 16.653], [1.621, 5.037, 18.434], [5.319, 10.015, 17.847], [7.571, 10.722, 16.596], [1.464, 4.874, 15.634], [0.736, 0.203, 13.681], [5.12, 6.763, 15.557], [3.036, 10.345, 16.537], [5.173, 3.151, 15.167], [9.202, 0.832, 18.671], [9.193, 2.522, 16.626], [0.091, 5.808, 15.139], [2.252, 8.246, 16.626], [2.354, 2.493, 16.866], [8.013, 7.868, 12.82], [4.076, 4.569, 15.211], [0.415, 6.36, 13.392], [5.282, 3.18, 13.261], [7.13, 3.501, 18.527], [6.687, 2.889, 20.813], [0.086, 7.03, 16.366], [8.406, 7.603, 14.454], [4.263, 1.531, 15.12], [8.68, 9.356, 12.427], [2.486, 0.016, 12.857], [1.638, 1.398, 14.75]]}, "run_times": ["melt and quench of 2 cells with the learned potential PET-MAD, 64 runs (173 atoms): 2,351 to 5,609 s each on 4 vCPUs (AMD EPYC, Intel Xeon).", "r²SCAN relaxation, 127 runs (173 atoms): 161 to 933 s each on 16 vCPUs (AMD EPYC, Intel Xeon).", "HSE06 single point, 4 runs (173 atoms): 524 to 1,061 s each on 16 vCPUs (AMD EPYC, Intel Xeon)."]}